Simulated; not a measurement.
{"formula": "CeTiGe", "space_group": "P4/nmm", "property": "Bader charges", "method": {"name": "r²SCAN, with Bader's analysis of the density", "program": "our DFT code", "known_error": "In our tests on over 100 crystals, our DFT code's and VASP's mean charges of an element differed by 0.01 e in the median, and by about 0.3 e at most, in perchlorates, where our DFT code's match a calculation with all the electrons."}, "notes": ["A Bader charge is not an oxidation state: in a salt it's usually smaller, and in an alloy it also counts how the atoms share the space.", "Our own script averages the atoms' charges, and gives any maximum of the density on a bond between two like atoms of a non-metal or metalloid to those atoms.", "Electrons between the atoms, as in an electride, count as an atom's unless the density has a maximum there.", "The remaining notes are on the crystal's structure and ground state.", "A real form can lie above another if it is made at high pressure or temperature. DFT can also misrank two forms, as r²SCAN puts rutile above anatase, and hcp Co above bcc.", "r²SCAN leaves the 4f electron of trivalent Ce at the Fermi level, which can make an insulator a metal. A partly filled 4f shell has several states in r²SCAN, and a calculation can end in one that is up to 0.1 eV per atom above the lowest.", "r²SCAN can give a metal moments that are too large, or that the real one lacks, and can choose the wrong order."], "caution": "The crystal's structure or ground state is in some doubt; see the notes after the results.", "structure": {"origin_choice": 2, "cell": {"a": 4.11, "c": 8.075}, "sites": [["Ce", "2c", 0.25, 0.25, 0.3512], ["Ti", "2a", 0.75, 0.25, 0], ["Ge", "2c", 0.25, 0.25, 0.7788]], "relaxed_in": "r²SCAN", "starting_structure": "a calculated one from the Materials Project"}, "values": {"mean_charges_e": {"Ce": 1.12, "Ti": 0.89, "Ge": -2.01}, "mean_basin_volumes_Å3": {"Ce": 25.1, "Ti": 14.1, "Ge": 29.0}}, "ground_state": {"method": "r²SCAN", "program": "our DFT code", "energy_above_hull_meV_per_atom": 20, "magnetic_order": "ferromagnetic", "kind_of_order_is_decided_in_this_method": false}, "notes_on_the_results": {"notes": ["The remaining notes are on the crystal's structure and ground state.", "The crystal lies 20 meV per atom above another structure of this formula, one from the Materials Project in space group I4/mmm.", "The magnetic order is undecided, since the states that were compared may fill their orbitals differently."]}, "run_times": {"this_property": ["Our DFT code, r²SCAN single point with Bader charges (6 atoms, 648 k-points, spin-polarised): 1.9 min on 4 vCPUs (AMD EPYC)."]}}